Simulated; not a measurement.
{"formula": "CuSbS2", "space_group": "Pnma", "property": "relaxed structure and ground state", "method": {"name": "vdW-DF3-opt2", "program": "VASP 6.6.1", "in_general": "The crystal is relaxed with density functional theory in VASP, a plane-wave PAW code, using vdW-DF3-opt2, a nonlocal van der Waals functional, with spin. DFT starts from a learned potential's guess (PET-MAD or PET-OMat) where that lies near the starting structure, and from the starting structure too where the guess goes far. A few collinear magnetic orders are tried wherever a moment survives, and the relaxation keeps the starting symmetry unless such an order lowers it. All this is at 0 K, for perfectly ordered crystals, without zero-point energy, spin–orbit coupling or a Hubbard U. VASP gives the energies, forces and stresses, and our own optimiser moves the atoms and the cell, with the stress corrected for the finite cutoff."}, "values": {"volume_Å3_per_atom": 20.74, "density_g_per_cm3": 4.99, "formation_energy_eV_per_atom": -0.303, "band_gap_eV": 0.72, "least_direct_gap_eV": 0.89, "magnetic_order": "none"}, "structure": {"cell": {"a": 6.077, "b": 3.8, "c": 14.371}, "sites": [["Cu", "4c", 0.2474, 0.25, 0.1727], ["Sb", "4c", 0.2745, 0.25, 0.9391], ["S", "4c", 0.1232, 0.25, 0.3228], ["S", "4c", 0.3752, 0.25, 0.5969]], "relaxed_in": "vdW-DF3-opt2", "starting_structure": "a measured one from the Crystallography Open Database", "before_relaxation": {"space_group": "Pnma", "cell": {"a": 6.016, "b": 3.797, "c": 14.499}, "sites": [["Cu", "4c", 0.2463, 0.25, 0.1721], ["Sb", "4c", 0.2755, 0.25, 0.9364], ["S", "4c", 0.131, 0.25, 0.3213], ["S", "4c", 0.376, 0.25, 0.596]]}}, "measured": ["Measured at an unlisted temperature: a = 6.016 Å, b = 3.797 Å and c = 14.499 Å (Razmara et al., Mineralogical Magazine, 1997; COD 9009503). The relaxed volume is 0.2% larger. In the measured cell, the relaxed fractional coordinates put every atom within 0.06 Å of its measured place."], "notes_on_the_results": {"notes": ["Relaxed CuSbS₂: space group Pnma, 16 atoms in the primitive cell, 20.74 Å³ per atom, 4.99 g/cm³", "Neighbours: Cu has 4 S (2 at 2.28 and 2 at 2.31 Å) [CuS₄ tetrahedron]. Sb has 5 S (1 at 2.48, 2 at 2.61 and 2 at 3.10 Å) [1 more S at 3.69 Å]. S1 has 2 Cu at 2.28 Å (111° apart) and 2 Sb at 2.61 Å. S2 has 2 Cu at 2.31 Å and 3 Sb (1 at 2.48 and 2 at 3.10 Å). The shortest Cu–Sb distance is 3.36 Å, Cu–Cu 3.76 Å and Sb–Sb 3.77 Å.", "The strongest bonds, judged by their lengths, form layers, and the shortest contact between those is Sb–S at 3.10 Å. The longer bonds between the layers would make it count as three-dimensional if all were about 0.1 Å shorter, so calling it layered says little about how firmly the layers hold.", "Formation energy: −0.303 eV per atom, from fcc Cu (space group Fm-3m), rhombohedral Sb (space group R-3m) and orthorhombic S₈ (space group Fddd).", "Magnetism: no moments survive from a start with parallel spins.", "Band gap (vdW-DF3-opt2): 0.72 eV, indirect, from Γ to a point near k = (0.5, 0.46, 0.5). The least direct gap is 0.89 eV, at a point near k = (0.14, 0, 0). Here k is in the reciprocal axes of the conventional cell."]}, "run_times": {"this_calculation": ["VASP, vdW-DF3-opt2 single point, 2 runs (16 atoms): 57 s (16 k-points, spin-polarised, light settings) and 2.0 min (96 k-points) on 32 vCPUs (AMD EPYC).", "The learned potential PET-OMat, finite-difference Hessian to precondition DFT's relaxation, 2 runs (16 atoms): 9 to 10 s each on 4 vCPUs (AMD EPYC).", "VASP, vdW-DF3-opt2 relaxation, 2 runs (16 atoms): 3.9 min (72 k-points, 3 steps) and 5.0 min (30 k-points, 5 steps) on 32 vCPUs (AMD EPYC).", "VASP, vdW-DF3-opt2 single point with band energies (16 atoms, 72 k-points, bands at 139 k-points): 4.1 min on 32 vCPUs (AMD EPYC).", "Together these used 8.5 vCPU-hours."]}}